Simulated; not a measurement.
{"formula": "YCuTe2", "space_group": "P3m1", "property": "orbital make-up of the electronic states", "method": {"name": "r²SCAN+rVV10, with Löwdin's projections of the states", "program": "our DFT code", "known_error": "In our tests on 61 crystals, our DFT code and VASP agreed within 0.05 eV on a centre and 1 point on a share nine times in ten, but another choice of orbitals often changes a share by 10 to 60% of itself, and typically moves a centre by 0.1 eV, or by 0.3 for an early metal's d and 0.7 for a metal's p."}, "notes": ["Our DFT code projects the states on free atoms' orbitals, made orthogonal by Löwdin's method, and our own script averages over energy, so counts and shares are approximate.", "A shell's centre is the mean energy of the middle 80% of its filled states, over all its element's atoms, and its marks are the means around their 10% and 90% points. Its count includes its share of the bonds, so a formally empty shell has one too.", "Energies are from the valence-band top, and states are counted down to −12 eV, or −17 for Y 4d, Te 5s and Te 5p. A shell may have gaps between its marks, so its centre is a mean and needn't be a level. Weight in a distant band can pull a mark far out, and the centre too.", "The shares of the highest filled and the lowest empty state are means over any states that are degenerate with them. Those within 0.3 eV can differ, since a flatter band nearby can outweigh that state.", "The rest of the states lies in shells that aren't named, such as most elements' outer s, or in no orbital, as between the atoms. Most metals' empty p shells aren't projected on, so their neighbours' counts and shares take in part of that weight.", "The d shell of Y is wide enough to take in part of the neighbours' states, so its weight in the filled states can be too high.", "These states are calculated without spin–orbit coupling, which would split Te 5p.", "The remaining notes are on the crystal's structure and ground state.", "r²SCAN+rVV10 puts Cu's and Ag's filled d levels too high, so such a compound's gap is typically 0.6 to 1.1 eV too narrow, and can close.", "With spin–orbit coupling a gap in r²SCAN+rVV10 is usually too narrow, so it needn't be nearer the real one than the gap without."], "caution": "The crystal's structure or ground state is in some doubt; see the notes after the results.", "values": {"filled_shells": {"Y 4d": {"electrons_per_atom": 2.0, "centre_eV": null, "lower_mark_eV": null, "upper_mark_eV": -1.2}, "Cu 3d": {"electrons_per_atom": 9.8, "centre_eV": -2.7, "lower_mark_eV": -3.9, "upper_mark_eV": -1.5}, "Te 5s": {"electrons_per_atom": 1.7, "centre_eV": -11.44, "lower_mark_eV": -12.3, "upper_mark_eV": -9.4}, "Te 5p": {"electrons_per_atom": 4.7, "centre_eV": -3.01, "lower_mark_eV": -5.1, "upper_mark_eV": -1.2}}, "shares_within_0.3_eV_of_the_valence_band_top_percent": {"Te 5p": 71, "Cu 3d": 21, "Y 4d": 5, "Te 5s": 1, "the rest": 2}, "shares_within_0.3_eV_of_the_conduction_band_bottom_percent": {"Y 4d": 69, "Te 5p": 11, "Cu 3d": 5, "Te 5s": 2, "the rest": 13}, "shares_of_the_highest_filled_state_percent": {"Te 5p": 77, "Cu 3d": 16, "Y 4d": 3, "Te 5s": 1, "the rest": 4}, "shares_of_the_lowest_empty_state_percent": {"Y 4d": 78, "Te 5p": 7, "Cu 3d": 4, "the rest": 10}}, "structure": {"cell": {"a": 4.323, "c": 6.856}, "sites": [["Y", "1a", 0, 0, 0], ["Cu", "1b", "1/3", "2/3", 0.3732], ["Te", "1b", "1/3", "2/3", 0.7523], ["Te", "1c", "2/3", "1/3", 0.2771]], "relaxed_in": "r²SCAN+rVV10", "starting_structure": "a calculated one from the Open Quantum Materials Database"}, "ground_state": {"method": "r²SCAN+rVV10", "program": "our DFT code", "energy_above_hull_meV_per_atom": 29, "magnetic_order": "none"}, "notes_on_the_results": {"notes": ["Part of Y 4d lies far down, among the s bands, which pull its lower mark down to −9.3 eV, and can pull its centre too, which comes out at −3.10 eV, so neither is given as a value.", "The remaining notes are on the crystal's structure and ground state.", "Another structure of this formula, one from the Materials Project in space group P2/m, lies 7 meV per atom below the crystal."]}, "run_times": {"this_property": ["Our DFT code, r²SCAN+rVV10 single point with density of states (4 atoms, 320 k-points, 1,800-point k-mesh for the density of states): 35 s on 4 vCPUs (AMD EPYC)."]}}